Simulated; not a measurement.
{"formula": "Hf2TiIr3", "space_group": "Immm", "property": "optical response and colour of a metal", "method": {"name": "r²SCAN", "program": "dft", "known_error": "In our tests on 21 metals, its reflectance near 633 nm missed the measured one by 4 percentage points in the median, but by 19 to 28 in copper, TiN and AuAl₂, and in an earlier test by 38 in VN."}, "notes": ["The spectrum is that of independent particles, without local fields or spin–orbit coupling. The free electrons' damping isn't calculated, but taken as 0.1 eV. The transitions between bands are smeared by 0.1 eV, and their lifetimes, which would smooth peaks and dips, are left out.", "A reflectance is a flat surface's at normal incidence, and the colour is that of its mirror reflection in daylight. They and ε are means over polarisations. The film is free-standing and has that mean ε, and the sunlight is AM1.5G. The sphere is far smaller than the wavelength, and a value for a range is a mean over photon energy.", "The lowest plasmon is taken as the first energy at which ε₁ rises through zero with an ε₂ under 2, or under 5 if that zero is sharp. The strongest peak of energy loss can lie far higher. Over 8 eV ε₁ often grazes zero, so the plasmon can be many eV wide, and another zero could have counted. Its energy hasn't been tested against measurement."], "values": {"unscreened_plasma_energy_of_free_electrons_eV": 3.78, "least_unscreened_plasma_energy_over_polarisations_eV": 2.58, "polarisation_of_plasmon_and_onset": "along b", "lowest_plasmon_eV": 15.57, "interband_onset_eV": null, "reflectance_percent": {"450 nm": 52, "550 nm": 51, "633 nm": 50, "650 nm": 50}, "permittivity_at_633_nm": {"ε1": 11, "ε2": 21}, "interband_ε2": {"0.5 eV": 29, "0.75 eV": 37, "1 eV": 29, "1.25 eV": 27, "1.5 eV": 23, "2 eV": 21, "3 eV": 20, "5 eV": 15}, "colour_CIELAB": {"L*": 76, "a*": 0, "b*": -1, "C*": 1}, "sunlight_absorbed_by_an_opaque_piece_percent": 46, "daylight_through_a_10_nm_film_percent": 20, "width_of_hyperbolic_range_eV": 0.0, "absorption_of_a_small_sphere_in_water_um2_per_um3": {"400 to 700 nm": 9.4, "700 to 1350 nm": 4.3}, "mean_interband_ε2_from_800_to_2500_nm": 30}, "structure": {"cell": {"a": 3.125, "b": 4.38, "c": 14.797}, "sites": [["Hf", "4i", 0, 0, 0.3259], ["Ti", "2b", 0, 0.5, 0.5], ["Ir", "2d", 0.5, 0, 0.5], ["Ir", "4i", 0, 0, 0.1397]], "relaxed_in": "r²SCAN", "starting_structure": "a guess, made by putting other elements into another crystal's structure, and relaxing or resizing it with learned potentials"}, "ground_state": {"method": "r²SCAN", "program": "dft", "energy_above_hull_meV_per_atom": 0, "magnetic_order": "none"}, "notes_on_the_results": {"notes": ["The free electrons' plasma energy is 3.78 eV (4.3 along a, 4.3 along b and 2.6 along c). The plasmon is given for light polarised along b, where the crystal conducts best. That polarisation's ε₁ first rises through zero at 0.61 eV, but with an ε₂ of 41 that is too damped to count as a plasmon. The lowest zero that is sharp, or has little loss, is the plasmon at 15.57 eV.", "Up to 8 eV, the mean ε₂ of the transitions between bands has a local peak of 37 at 0.8 eV. For light polarised along b, the ε₂ of the transitions between bands is already over 1 at 0.3 eV, the lowest energy that is looked at, so no onset is given. A clear window, in which it stays under 1 just above the plasmon, is looked for only where the plasmon lies under 5 eV.", "At 633 nm, depending on the polarisation, it reflects 53% along a, 51% along b and 46% along c, a contrast of 6 points by the unrounded values.", "The absorption of a small sphere of it in water has no strong, clear peak between 0.5 and 5 eV, but rises to 37 μm² per μm³ by 5 eV. The sphere's plasmon needs ε₁ near −3.5 and a small ε₂.", "From 3.73 eV to 4.52 eV, ε₁ is negative for one polarisation and positive for another, and that is the widest of several such stretches. But to count as hyperbolic it has to be larger in size than ε₂ in both, and no such range is 0.05 eV wide. Within that stretch it comes nearest at 4.29 eV, where ε is 2.1 + 17i along a, −2.1 + 17i along b and −0.74 + 21i along c."]}, "run_times": {"this_property": ["r²SCAN single point with independent-particle optics (6 atoms, 560 k-points, 140-point k-mesh for the optics, 119 bands, k·p interpolation between the k-points): 94 s on 4 vCPUs (AMD EPYC)."]}}